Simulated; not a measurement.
{"formula": "AgHg2InSe4", "space_group": "I-42m", "property": "orbital make-up of the electronic states", "method": {"name": "r²SCAN+rVV10, with Löwdin's projections of the states", "program": "our DFT code", "known_error": "In our tests on 61 crystals, our DFT code and VASP agreed within 0.05 eV on a centre and 1 point on a share nine times in ten, but another choice of orbitals often changes a share by 10 to 60% of itself, and typically moves a centre by 0.1 eV, or by 0.3 for an early metal's d and 0.7 for a metal's p."}, "notes": ["Our DFT code projects the states on free atoms' orbitals, made orthogonal by Löwdin's method, and our own script averages over energy, so counts and shares are approximate.", "A shell's centre is the mean energy of the middle 80% of its filled states, over all its element's atoms, and its marks are the means around their 10% and 90% points. Its count includes its share of the bonds, so a formally empty shell has one too.", "Energies are from the Fermi level, and states are counted down to −12 eV, or −17 for Hg 5d, In 5s, In 5p and Se 4p. A shell may have gaps between its marks, so its centre is a mean and needn't be a level. Weight in a distant band can pull a mark far out, and the centre too.", "Densities of states are of both spins, and are converged to about 5%, except beside narrow peaks and in dips. Those at the Fermi level are averaged over about 0.1 eV, so beside a steep edge they take in its tail.", "The rest of the states lies in shells that aren't named, such as most elements' outer s, or in no orbital, as between the atoms. Most metals' empty p shells aren't projected on, so their neighbours' counts and shares take in part of that weight.", "These states are calculated without spin–orbit coupling, which would split Hg 5d, In 5p and Se 4p.", "The remaining notes are on the crystal's structure and ground state.", "r²SCAN+rVV10 puts Cu's and Ag's filled d levels too high, so such a compound's gap is typically 0.6 to 1.1 eV too narrow, and can close."], "values": {"filled_shells": {"Ag 4d": {"electrons_per_atom": 9.8, "centre_eV": -3.25, "lower_mark_eV": -4.2, "upper_mark_eV": -1.3}, "Hg 5d": {"electrons_per_atom": 10.0, "centre_eV": -6.75, "lower_mark_eV": -7.1, "upper_mark_eV": -5.5}, "In 5s": {"electrons_per_atom": 1.0, "centre_eV": -6.5, "lower_mark_eV": -13.4, "upper_mark_eV": -3.4}, "In 5p": {"electrons_per_atom": 1.6, "centre_eV": null, "lower_mark_eV": null, "upper_mark_eV": -1.7}, "Se 4p": {"electrons_per_atom": 4.8, "centre_eV": -2.73, "lower_mark_eV": -5.9, "upper_mark_eV": -0.8}}, "states_at_the_fermi_level_per_eV_per_atom": 0.003, "mean_states_per_eV_per_atom_in_ranges_from_the_fermi_level": {"−1.5 to 0 eV": 0.6, "−0.3 to 0 eV": 0.14, "0 to 0.3 eV": 0.001, "0 to 1.5 eV": 0.027}, "shares_at_the_fermi_level_percent": {"Se 4p": 78, "Ag 4d": 14, "Hg 5d": 5, "the rest": 2}, "states_at_the_fermi_level_per_eV_per_atom_of_its_element": {"Ag 4d": 0.003, "Hg 5d": 0.001, "In 5s": 0.0, "In 5p": 0.0, "Se 4p": 0.004}}, "structure": {"cell": {"a": 6.132, "c": 12.042}, "sites": [["Ag", "2a", 0, 0, 0], ["Hg", "4d", 0, 0.5, 0.25], ["In", "2b", 0, 0, 0.5], ["Se", "8i", 0.2482, 0.2482, 0.3787]], "relaxed_in": "r²SCAN+rVV10", "starting_structure": "a calculated one from the Alexandria database"}, "ground_state": {"method": "r²SCAN+rVV10", "program": "our DFT code", "energy_above_hull_meV_per_atom": 13, "magnetic_order": "none"}, "notes_on_the_results": {"notes": ["Part of In 5p lies far down, among the s bands, which pull its lower mark down to −13.0 eV, and can pull its centre too, which comes out at −5.78 eV, so neither is given as a value.", "Within 1.5 eV of the Fermi level the density of states, per eV and atom and averaged over about 0.1 eV, is highest (0.98) at −1.40 eV. It stays above half of that from −2.98 to −0.43 eV, which reaches beyond those 1.5 eV. Unaveraged, it is under 0.002, as in a gap or a very light band, from about −0.02 to +0.27 eV."]}, "run_times": {"this_property": ["Our DFT code, r²SCAN+rVV10 single point with density of states (8 atoms, 7×7×7 k-mesh, 12×12×12 k-mesh for the density of states): 32 s on 16 vCPUs (AMD EPYC)."]}}